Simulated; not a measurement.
{"formula": "Ag5ZnAl", "space_group": "Cmcm", "property": "orbital make-up of the electronic states", "method": {"name": "r²SCAN, with Löwdin's projections of the states", "program": "our DFT code", "known_error": "In our tests on 61 crystals, our DFT code and VASP agreed within 0.05 eV on a centre and 1 point on a share nine times in ten, but another choice of orbitals often changes a share by 10 to 60% of itself, and typically moves a centre by 0.1 eV, or by 0.3 for an early metal's d and 0.7 for a metal's p."}, "notes": ["Our DFT code projects the states on free atoms' orbitals, made orthogonal by Löwdin's method, and our own script averages over energy, so counts and shares are approximate.", "A shell's centre is the mean energy of the middle 80% of its filled states, over all its element's atoms, and its marks are the means around their 10% and 90% points. Its count includes its share of the bonds, so a formally empty shell has one too.", "In our tests against measurement (in arXiv:1505.05245 and arXiv:2007.11150), r²SCAN put the d states of Zn and Cd 1.6 to 3.2 eV too high.", "Energies are from the Fermi level, and states are counted down to −12 eV, or −17 for Zn 3d and Al 3p. A shell may have gaps between its marks, so its centre is a mean and needn't be a level. Weight in a distant band can pull a mark far out, and the centre too.", "Densities of states are of both spins, and are converged to about 5%, except beside narrow peaks and in dips. Those at the Fermi level are averaged over about 0.1 eV, so beside a steep edge they take in its tail."], "caution": "Some of these results are doubtful; see the notes after them.", "structure": {"cell": {"a": 7.416, "b": 5.994, "c": 10.799}, "sites": [["Ag", "4c", 0, 0.0545, 0.25], ["Ag", "16h", 0.2, 0.3593, 0.1111], ["Zn", "4c", 0, 0.6337, 0.25], ["Al", "4a", 0, 0, 0]], "relaxed_in": "r²SCAN", "starting_structure": "a calculated one from the Alexandria database"}, "values": {"filled_shells": {"Ag 4d": {"electrons_per_atom": 9.8, "centre_eV": -5.14, "lower_mark_eV": -6.5, "upper_mark_eV": -3.9}, "Zn 3d": {"electrons_per_atom": 10.0, "centre_eV": -7.63, "lower_mark_eV": -7.8, "upper_mark_eV": -6.8}, "Al 3p": {"electrons_per_atom": 2.8, "centre_eV": -3.22, "lower_mark_eV": -6.7, "upper_mark_eV": -0.5}}, "states_at_the_fermi_level_per_eV_per_atom": 0.28, "mean_states_per_eV_per_atom_in_ranges_from_the_fermi_level": {"−1.5 to 0 eV": 0.29, "−0.3 to 0 eV": 0.28, "0 to 0.3 eV": 0.27, "0 to 1.5 eV": 0.23}, "shares_at_the_fermi_level_percent": {"Al 3p": 30, "Ag 4d": 11, "the rest": 59}, "states_at_the_fermi_level_per_eV_per_atom_of_its_element": {"Ag 4d": 0.044, "Zn 3d": 0.004, "Al 3p": 0.59}}, "ground_state": {"method": "r²SCAN", "program": "our DFT code", "energy_above_hull_meV_per_atom": 66, "magnetic_order": "none"}, "notes_on_the_results": {"notes": ["Within 1.5 eV of the Fermi level the density of states, per eV and atom and averaged over about 0.1 eV, is highest (0.31) at −0.85 eV. Within 1.5 eV of the Fermi level it is lowest (0.19) at +0.80 eV.", "The rest of the states lies in shells that aren't named, such as most elements' outer s, or in no orbital, as between the atoms. At the Fermi level it is so large that the named shells are a poor description. Most metals' empty p shells aren't projected on, so their neighbours' counts and shares take in part of that weight."]}, "run_times": {"this_property": ["Our DFT code, r²SCAN single point with density of states (14 atoms, 256 k-points, 1,176-point k-mesh for the density of states): 40 s on 16 vCPUs (Intel Xeon)."]}}